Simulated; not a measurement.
{"series": "Core levels after adsorption of NH2 on the metals, nitrides and oxides that meet in selective deposition", "what_changes": "the surface", "about": "These values are gathered from the members' own records, and the series may have further members that aren't given here. A pair of members is compared in the methods that have both. The methods disagree on it if two put it in opposite orders, each by more than any stated margin, and it's otherwise too close to tell if one is within that margin. Signs are counted likewise. A percentage is null where the mean size is within the margin. Agreement between methods doesn't show that they're right.", "quantities": [{"quantity": "N 1s binding energy from the Fermi level, in eV", "methods_and_checks": ["Plane-wave PAW DFT in VASP 6.6.1, as the difference of total energies with and without a core hole, corrected on a surface for the hole's periodic images. Each functional takes the same structure, which r²SCAN+rVV10 in our DFT code relaxed, mostly from a learned potential's proposal. Each element's binding energies are tied to one measured line, so the functionals' agreement on their size shows little, and it's their changes between members that test them. The runs have a frozen core, and on our test molecules r²SCAN's 2p shifts of Al, Si, P and S were on average 6 to 7% larger than all-electron PySCF's, by up to 0.6 eV, and some metals' were off by as large a share or more. A small shift whose initial- and final-state parts nearly cancel can be off by a larger one. A member with unlike atoms of an element gives the sort that its note names. Unless the quantity names an element, that atom can be of another element from one member to the next, as the one that binds comes first. Outside metals each face has its own zero, its vacuum level, so a change of binding energy between faces includes that of their potentials, and spectra wouldn't show it as it stands. Members can differ in their site and coverage, and their own records have the known errors."], "members": [{"member": "bare Cu(111)", "note": "1s of N in NH2, bonded to 2 H, and to 2 Cu of the surface", "r²SCAN": 397.51, "RPBE": 397.58, "PBEsol": 397.65}, {"member": "bare Ru(0001)", "note": "1s of N in NH2, bonded to 2 H, and to 2 Ru of the surface", "r²SCAN": 397.99, "RPBE": 398.06, "PBEsol": 398.13}, {"member": "Ru(0001), with a quarter layer of O in hcp hollows (2×2)", "note": "1s of N in NH2, bonded to 2 H, and to 2 Ru of the surface", "r²SCAN": 397.89, "RPBE": 397.99, "PBEsol": 398.08}, {"member": "bare Mo(110)", "note": "1s of N in NH2, bonded to 2 H, and to 2 Mo of the surface", "r²SCAN": 397.99, "RPBE": 398.04, "PBEsol": 398.11}, {"member": "Mo(110), with half a layer of O in threefold hollows (2×1)", "note": "1s of N in NH2, bonded to 2 H, and to 2 Mo of the surface", "r²SCAN": 398.02, "RPBE": 398.08, "PBEsol": 398.16}, {"member": "bare W(110)", "note": "1s of N in NH2, bonded to 2 H, and to 2 W of the surface; its sort is unchecked against measurements", "r²SCAN": 398.18, "RPBE": 398.25, "PBEsol": 398.32}, {"member": "bare TiN(100)", "note": "1s of N in NH2, bonded to 2 H, and to Ti of the surface; its own record has a doubt; its sort is unchecked against measurements. With a hole in every cell the work function is under 2 eV, so the species probably draws too many electrons.", "r²SCAN": 397.68, "RPBE": 397.62, "PBEsol": 397.65}, {"member": "TiN(111), with a full layer of O in the places of the next N, and H on one O in three", "note": "1s of N in NH2, bonded to 2 H, and to Ti of the surface; its own record has a doubt; its sort is unchecked against measurements. With a hole in every cell the work function is under 2 eV, so the species probably draws too many electrons.", "r²SCAN": 398.92, "RPBE": 398.74, "PBEsol": 398.82}], "agreement": {"margin": 0.1, "all methods": {"on_each_member's_sign": {"agree": 8, "disagree": 0}, "on_each_pair's_order": {"agree": 21, "disagree": 0, "too_close_to_tell": 7}}, "RPBE against r²SCAN": {"on_each_member's_sign": {"agree": 8, "disagree": 0}, "on_each_pair's_order": {"agree": 21, "disagree": 0, "too_close_to_tell": 7}, "mean_difference": 0.0225, "mean_absolute_difference_as_percent_of_the_mean_size": 0.0, "mean_absolute_difference_in_changes_between_members_as_percent_of_their_mean_size": 21.0}, "PBEsol against r²SCAN": {"on_each_member's_sign": {"agree": 8, "disagree": 0}, "on_each_pair's_order": {"agree": 21, "disagree": 0, "too_close_to_tell": 7}, "mean_difference": 0.0925, "mean_absolute_difference_as_percent_of_the_mean_size": 0.0, "mean_absolute_difference_in_changes_between_members_as_percent_of_their_mean_size": 23.0}}}, {"quantity": "shift from the substrate's own line, of a surface atom that the species has changed, in eV", "methods_and_checks": ["Plane-wave PAW DFT in VASP 6.6.1, as the difference of total energies with and without a core hole, corrected on a surface for the hole's periodic images. Each functional takes the same structure, which r²SCAN+rVV10 in our DFT code relaxed, mostly from a learned potential's proposal. Each element's binding energies are tied to one measured line, so the functionals' agreement on their size shows little, and it's their changes between members that test them. The runs have a frozen core, and on our test molecules r²SCAN's 2p shifts of Al, Si, P and S were on average 6 to 7% larger than all-electron PySCF's, by up to 0.6 eV, and some metals' were off by as large a share or more. A small shift whose initial- and final-state parts nearly cancel can be off by a larger one. A member with unlike atoms of an element gives the sort that its note names. Unless the quantity names an element, that atom can be of another element from one member to the next, as the one that binds comes first. Outside metals each face has its own zero, its vacuum level, so a change of binding energy between faces includes that of their potentials, and spectra wouldn't show it as it stands. Members can differ in their site and coverage, and their own records have the known errors."], "members": [{"member": "bare Cu(111)", "note": "2p3/2 of surface Cu bonded to 9 Cu, and to N of the species", "r²SCAN": -0.31, "RPBE": -0.29, "PBEsol": -0.27}, {"member": "bare Ru(0001)", "note": "3d5/2 of surface Ru bonded to 9 Ru, and to N of the species", "r²SCAN": -0.17, "RPBE": -0.16, "PBEsol": -0.15}, {"member": "Ru(0001), with a quarter layer of O in hcp hollows (2×2)", "note": "3d5/2 of surface Ru bonded to 9 Ru, and to N of the species", "r²SCAN": -0.25, "RPBE": -0.23, "PBEsol": -0.21}, {"member": "bare Mo(110)", "note": "3d5/2 of surface Mo bonded to 10 Mo, and to N of the species", "r²SCAN": -0.07, "RPBE": -0.1, "PBEsol": -0.1}, {"member": "Mo(110), with half a layer of O in threefold hollows (2×1)", "note": "3d5/2 of surface Mo bonded to O and 10 Mo, and to N of the species", "r²SCAN": 0.25, "RPBE": 0.2, "PBEsol": 0.19}, {"member": "bare W(110)", "note": "4f7/2 of surface W bonded to 10 W, and to N of the species; its sort is unchecked against measurements", "r²SCAN": -0.1, "RPBE": -0.1, "PBEsol": -0.09}, {"member": "bare TiN(100)", "note": "2p3/2 of surface Ti bonded to 5 N, and to N of the species; its sort is unchecked against measurements", "r²SCAN": 0.65, "RPBE": 0.55, "PBEsol": 0.53}, {"member": "TiN(111), with a full layer of O in the places of the next N, and H on one O in three", "note": "2p3/2 of surface Ti bonded to 3 O, and to N of the species; its sort is unchecked against measurements", "r²SCAN": 1.15, "RPBE": 1.03, "PBEsol": 1.01}, {"member": "Si(100)-(2×1), with one H on each dimer atom", "note": "2p3/2 of surface Si bonded to H and 2 Si, and to N of the species; its sort is unchecked against measurements", "r²SCAN": 0.73, "HSE06": 0.69, "PBEsol": 0.6}], "agreement": {"margin": 0.1, "all methods": {"on_each_member's_sign": {"agree": 7, "disagree": 0, "too_close_to_tell": 2}, "on_each_pair's_order": {"agree": 30, "disagree": 0, "too_close_to_tell": 6}}, "PBEsol against r²SCAN": {"on_each_member's_sign": {"agree": 7, "disagree": 0, "too_close_to_tell": 2}, "on_each_pair's_order": {"agree": 30, "disagree": 0, "too_close_to_tell": 6}, "mean_difference": -0.0411, "mean_absolute_difference_as_percent_of_the_mean_size": 16.0, "mean_absolute_difference_in_changes_between_members_as_percent_of_their_mean_size": 14.7}, "RPBE against r²SCAN": {"on_each_member's_sign": {"agree": 6, "disagree": 0, "too_close_to_tell": 2}, "on_each_pair's_order": {"agree": 23, "disagree": 0, "too_close_to_tell": 5}, "mean_difference": -0.0312, "mean_absolute_difference_as_percent_of_the_mean_size": 11.9, "mean_absolute_difference_in_changes_between_members_as_percent_of_their_mean_size": 11.2}}}]}